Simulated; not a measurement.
{"formula": "NaYbS2", "space_group": "R-3m", "property": "relaxed structure and ground state", "method": {"name": "HSEsol", "program": "dft", "in_general": "The crystal is relaxed with density functional theory in a plane-wave PAW code, using HSEsol, a hybrid of PBEsol with a quarter of exact exchange at short range, with spin. DFT starts from a learned potential's guess (PET-MAD or PET-OMat) where that lies near the starting structure, and from the starting structure too where the guess goes far. A few collinear magnetic orders are tried wherever a moment survives, and the relaxation keeps the starting symmetry unless such an order lowers it. All this is at 0 K, for perfectly ordered crystals, without zero-point energy, spin–orbit coupling, a Hubbard U or long-range dispersion forces. Here r²SCAN relaxes each crystal first and searches its magnetic orders. HSEsol then relaxes it again on a coarser k-mesh, and its energy is corrected to the usual mesh by the change that r²SCAN shows between the two. In HSE06, where we tested it, that leaves an error of about 2 meV per atom in an insulator, and up to 20 in a metal. Where both functionals give a crystal no moments and a gap of over 0.15 eV, and r²SCAN shows that the coarser mesh displaces its structure, that is corrected in the same way.", "caveats": ["HSEsol keeps HSE06's screening length, which HSE06's authors chose partly by its agreement with 13 solids' measured band gaps, and this crystal may have been among them."]}, "notes": ["Yb's 4f electrons are in the valence. Functionals often place such levels poorly, and we haven't tested HSEsol on them."], "caution": "Some of these results are doubtful; see the notes after them.", "values": {"volume_Å3_per_atom": 21.41, "density_g_per_cm3": 5.05, "formation_energy_eV_per_atom": -1.872, "band_gap_eV": 2.16, "least_direct_gap_eV": 2.16, "magnetic_order": "antiferromagnetic", "net_spin_moment_μB_per_formula_unit": 0.0, "largest_atomic_spin_moment_μB": 0.97}, "structure": {"cell": {"a": 3.888, "c": 19.622}, "sites": [["Na", "3a", 0, 0, 0], ["Yb", "3b", 0, 0, 0.5], ["S", "6c", 0, 0, 0.2413]], "relaxed_in": "HSEsol", "starting_structure": "a measured one from the Crystallography Open Database", "before_relaxation": {"space_group": "R-3m", "cell": {"a": 3.901, "c": 19.736}, "sites": [["Na", "3a", 0, 0, 0], ["Yb", "3b", 0, 0, 0.5], ["S", "6c", 0, 0, 0.2428]]}}, "measured": ["Measured at 293 K: a = 3.901 Å and c = 19.736 Å (Schleid and Lissner, European Journal of Solid State and Inorganic Chemistry 30, 829, 1993; COD 4030532). The relaxed volume is 1.2% smaller. In the measured cell, the relaxed fractional coordinates put every atom within 0.03 Å of its measured place."], "notes_on_the_results": {"notes": ["Relaxed NaYbS₂: space group R-3m, 4 atoms in the primitive cell, 21.41 Å³ per atom, 5.05 g/cm³", "Neighbours: Na has 6 S at 2.88 Å [NaS₆ octahedron, angles 85 to 95°]. Yb has 6 S at 2.68 Å [YbS₆ octahedron]. S has 3 Yb at 2.68 Å and 3 Na at 2.88 Å. The shortest Na–Na distance is 3.89 Å, Yb–Yb 3.89 Å and Na–Yb 3.97 Å.", "Formation energy: −1.872 eV per atom, from bcc Na (space group Im-3m), fcc Yb (space group Fm-3m) and orthorhombic S₈ (space group Fddd).", "Magnetism: antiferromagnetic, with no net moment. Spins are opposed in 2/3 of the Yb–Yb pairs at 3.89 Å. The spins form (110) layers 1.9 Å apart, two up and two down. The moments within atomic spheres, whose radii are about 0.4 of each atom's shortest bond and so grow with it, are Yb ±0.97 μB. r²SCAN searched the magnetic orders from 11 collinear starts, and its best with opposed spins was then relaxed in HSEsol, as were parallel spins. In HSEsol it lies 1.4 meV per Yb below them. r²SCAN ranked the orders without a gap, which changes the couplings, so an order that wasn't tried in HSEsol may lie lower. In r²SCAN itself, the best order with opposed spins lies 8.4 meV per Yb below parallel spins.", "HSEsol began from r²SCAN's result, and ran on a coarser k-mesh. r²SCAN makes this crystal a metal, unlike HSEsol, so it can't correct the energy for that mesh, which may leave it off by a few meV per atom.", "r²SCAN had relaxed the crystal to 21.99 Å³ per atom.", "Band gap (HSEsol): 2.16 eV, direct. That is in the zone of the magnetic cell, which is 4 times as large as the crystal's primitive cell and folds its bands. On this structure r²SCAN has no gap."]}, "run_times": {"this_calculation": ["r²SCAN single point, 15 runs: from 6 s (4 atoms, 392 k-points, light settings) to 1.9 min (8 atoms, 196 k-points, spin-polarised, light settings) on 4 vCPUs, summing to 8.5 min.", "r²SCAN single point, 10 runs (spin-polarised): from 22 s (16 atoms, 128 k-points, light settings) to 3.2 min (16 atoms, 784 k-points) on 16 vCPUs, summing to 12 min.", "r²SCAN relaxation, 5 runs (spin-polarised): from 48 s (4 atoms, 500 k-points, 7 steps) to 6.7 min (16 atoms, 784 k-points, 4 steps) on 16 vCPUs (AMD EPYC), summing to 13 min.", "HSEsol single point (16 atoms, 64 k-points, spin-polarised): 12 min on 32 vCPUs (Intel Xeon).", "HSEsol single point (4 atoms, 256 k-points, spin-polarised): 2.8 min on 16 vCPUs (Intel Xeon).", "HSEsol relaxation (4 atoms, 256 k-points, spin-polarised, 6 steps): 7.6 min on 16 vCPUs (Intel Xeon).", "HSEsol relaxation (16 atoms, 64 k-points, spin-polarised, 5 steps): 27 min on 32 vCPUs (Intel Xeon).", "r²SCAN single point with band energies (16 atoms, 280 k-points, bands at 176 k-points, spin-polarised): 1.8 min on 16 vCPUs (Intel Xeon).", "HSEsol single point with band energies (16 atoms, 48 k-points, bands at 4 k-points, spin-polarised): 16 min on 16 vCPUs (Intel Xeon).", "Together these used 35 vCPU-hours."]}}